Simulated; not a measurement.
{"formula": "La2RhAl", "space_group": "Amm2", "property": "plasma frequency and Fermi velocity", "method": {"name": "r²SCAN", "program": "The DFT code and BoltzTraP2 26.3.1", "known_error": "In our tests on 28 metals, its plasma frequencies missed the measured ones by 13% in the median and were mostly too high, most of all in the magnets Fe and FeSn, at 1.7 and 2.6 times the measured."}, "notes": ["BoltzTraP2 interpolated the bands from 2169 irreducible k-points. The sums over the Fermi surface are at 300 K, without spin–orbit coupling. The plasma frequency is Drude's, unscreened. All electrons are taken to have one mean free path λ, which isn't calculated. Correlations that make electrons heavier are left out."], "structure": {"cell": {"a": 3.974, "b": 4.861, "c": 10.838}, "sites": [["La", "2a", 0, 0, 0], ["La", "2b", 0.5, 0, 0.2979], ["Rh", "2a", 0, 0, 0.751], ["Al", "2b", 0.5, 0, 0.6035]], "relaxed_in": "r²SCAN", "starting_structure": "a calculated one from the Alexandria database"}, "values": {"plasma_frequency_eV": 3.22, "rms_fermi_velocity_1e5_m_per_s": 3.51, "resistivity_times_mean_free_path_1e-16_ohm_m2": 18.5, "lowest_plasma_frequency_eV": 2.99, "highest_plasma_frequency_eV": 3.38, "resistivity_times_mean_free_path_along_best_axis_1e-16_ohm_m2": 17.4, "resistivity_times_mean_free_path_along_worst_axis_1e-16_ohm_m2": 21.0}, "ground_state": {"method": "r²SCAN", "program": "dft", "energy_above_hull_meV_per_atom": 84, "magnetic_order": "none"}, "notes_on_the_results": {"notes": ["The plasma frequency is 3.38 eV along a, 3.28 along b and 2.99 along c, with a root mean square of 3.22. On their own k-mesh, these sums have 0.84 states per eV and atom at the Fermi level.", "The resistivity times λ is 17.4 × 10⁻¹⁶ Ω m² along b, 17.6 along a and 21.0 along c, with a harmonic mean of 18.5."]}, "run_times": {"this_property": ["r²SCAN single point with band energies, 5 runs (4 atoms, 400 k-points): from 17 s to 53 s (both of those: bands at 320 k-points) on 4 vCPUs, summing to 3.3 min.", "r²SCAN single point with band energies, 2 runs (4 atoms, 400 k-points): 25 s (bands at 860 k-points) and 44 s (bands at 2,169 k-points) on 16 vCPUs (Intel Xeon).", "BoltzTraP2, band interpolation and Boltzmann transport, 4 runs (4 atoms, 4 bands): from 5 s (137 irreducible k-points) to 31 s (2,169 irreducible k-points) on 4 vCPUs (AMD EPYC), summing to 49 s.", "Together these used 35 vCPU-minutes."]}}